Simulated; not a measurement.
{"formula": "DyPaPo4", "space_group": "Imm2", "property": "plasma frequency and Fermi velocity", "method": {"name": "r²SCAN+rVV10", "program": "Our DFT code and BoltzTraP2 26.3.1", "known_error": "In our tests on 28 metals, its plasma frequencies missed the measured ones by 13% in the median and were mostly too high, most of all in the magnets Fe and FeSn, at 1.7 and 2.6 times the measured."}, "notes": ["BoltzTraP2 interpolated the bands from 672 irreducible k-points. The sums over the Fermi surface are at 300 K, without spin–orbit coupling. The plasma frequency is Drude's, unscreened. All electrons are taken to have one mean free path λ, which isn't calculated. Correlations that make electrons heavier are left out.", "In reality an actinide's 5f bands are much changed by spin–orbit coupling and by correlation, which are left out, so these figures are only a rough guide wherever those bands reach the Fermi level.", "These are the figures of the magnetic order that is given, and can change much with that order.", "The remaining notes are on the crystal's structure and ground state.", "Nearly all the compounds of Po from which the hull is built are copies of like elements' compounds, so a missing competing phase is likelier than usual.", "Few compounds of Pa have been made, so a missing competing phase is likelier than usual.", "Dy is calculated as trivalent, with its 4f electrons held in the core, so their moment and levels are left out. Its PAW file is pslibrary's, regenerated with an added f projector that was set by agreement with VASP.", "A partly filled 5f shell has several states in r²SCAN, and a calculation can end in one that is up to 0.1 eV per atom above the lowest, with another gap and another ranking of the magnetic orders. In our tests, r²SCAN's volumes for metals with moments on uranium, plutonium or americium ran from 6% too small to 15% too large.", "The ground state's moments on protactinium are the spins alone, without the orbital moments that spin–orbit coupling brings. The real moments on protactinium, and their order, may be quite different, and in many such metals they vanish.", "DFT can miss strong correlation in the 5f bands of protactinium, so the real states at the Fermi level may be quite different.", "The ground state's values with spin–orbit coupling are our DFT code's without it, plus the changes that VASP finds in r²SCAN, since our DFT code can't add it with our PAW files that hold 4f electrons in the core.", "r²SCAN+rVV10 can give a metal moments that are too large, or that the real one lacks, and can choose the wrong order."], "caution": "Some of these results are doubtful; see the notes after them.", "structure": {"cell": {"a": 4.23, "b": 6.42, "c": 14.481}, "sites": [["Dy", "2a", 0, 0, 0], ["Pa", "2a", 0, 0, 0.2733], ["Po", "2b", 0, 0.5, 0.3407], ["Po", "2b", 0, 0.5, 0.9354], ["Po", "4d", 0, 0.2515, 0.6378]], "relaxed_in": "r²SCAN+rVV10", "starting_structure": "a guess, made by putting other elements into another crystal's structure, with its cell estimated from like compounds, by learned potentials and a fit to DFT's volumes"}, "values": {"plasma_frequency_eV": 2.56, "rms_fermi_velocity_1e5_m_per_s": 6.26, "resistivity_times_mean_free_path_1e-16_ohm_m2": 56.3, "lowest_plasma_frequency_eV": 0.18, "highest_plasma_frequency_eV": 4.4, "resistivity_times_mean_free_path_along_best_axis_1e-16_ohm_m2": 19.9, "resistivity_times_mean_free_path_along_worst_axis_1e-16_ohm_m2": null}, "ground_state": {"method": "r²SCAN+rVV10", "program": "our DFT code", "energy_above_hull_meV_per_atom": 0, "magnetic_order_without_4f_moments": "antiferromagnetic", "kind_of_order_is_decided_in_this_method": false}, "notes_on_the_results": {"notes": ["The plasma frequency is 4.40 eV along b, 0.55 along a and 0.18 along c, with a root mean square of 2.56. On their own k-mesh, these sums have 0.21 states per eV and atom at the Fermi level.", "The resistivity times λ is 19.9 × 10⁻¹⁶ Ω m² along b, 374 along a and 2400 along c, with a harmonic mean of 56.3. A product of over 999 isn't given as a value, since it is only rough, and the k-mesh's noise can make it far too low.", "A plasma frequency under 0.2 eV may be mostly the k-mesh's noise.", "Its free electrons move almost only along one direction. Such a metal often opens a gap by a Peierls distortion, which needs a larger cell or less symmetry than the relaxation allows.", "The remaining notes are on the crystal's structure and ground state.", "The magnetic order is undecided, since the lowest states are too close to rank with confidence.", "Spin–orbit coupling takes the ground state's density of states at the Fermi level from 0.21 to 0.29 per eV per atom."]}, "run_times": {"this_property": ["Our DFT code, r²SCAN+rVV10 single point with band energies, 8 runs (12 atoms, 240 k-points, spin-polarised): from 68 s (bands at 50 k-points) to 3.6 min (bands at 336 k-points) on 16 vCPUs (AMD EPYC), summing to 22 min.", "BoltzTraP2, band interpolation and Boltzmann transport, 4 runs (12 atoms, 16 bands): from 5 s (115 irreducible k-points) to 8 s (672 irreducible k-points) on 4 vCPUs (Intel Xeon), summing to 25 s.", "Together these used 6.0 vCPU-hours."]}}